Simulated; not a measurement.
{"formula": "SnO", "space_group": "P2_12_12_1", "property": "large polarons", "method": {"name": "r²SCAN, by Fröhlich's model and Feynman's solution of it, from the band masses, the Born charges and the vibrations at Γ", "program": "dft", "known_error": "In our tests on six simple semiconductors and halides, the electrons' coupling lay within 20% of the value that follows from measurements in five (listed by Devreese, arXiv:cond-mat/0004497) and was half of it in CuCl (whose measured phonon we took from memory), and holes, edges of d or f bands and compounds of Pb, Bi or Po weren't tested."}, "notes": ["Spin–orbit coupling is left out. Where an edge is made of the levels of Sn, other than s levels, it can change that carrier's mass severalfold, and the other values change with the mass.", "Masses are in electron masses, at the polar phonons' energy from each band edge, and α is the Fröhlich coupling. The model leaves out short-range forces, which can trap a carrier whatever its α."], "caution": "Some of these results are doubtful; see the notes after them.", "values": {"electron_frohlich_coupling": 0.655, "electron_polaron_binding_meV": 39, "electron_polaron_mass_m_e": 0.44, "hole_frohlich_coupling": 0.706, "hole_polaron_binding_meV": 42, "hole_polaron_mass_m_e": 0.54, "mean_longitudinal_polar_phonon_meV": 59}, "structure": {"cell": {"a": 4.979, "b": 5.519, "c": 11.438}, "sites": [["Sn", "4a", 0.148, 0.0026, 0.4841], ["Sn", "4a", 0.2106, 0.6855, 0.7511], ["O", "4a", 0.0111, 0.0465, 0.3088], ["O", "4a", 0.1931, 0.6537, 0.9376]], "relaxed_in": "r²SCAN", "starting_structure": "a calculated one from the Alexandria database"}, "ground_state": {"method": "r²SCAN", "program": "dft", "energy_above_hull_meV_per_atom": 111, "magnetic_order": "none"}, "notes_on_the_results": {"notes": ["ε∞ is 7.21 and ε₀ is 12.8, and 1/ε∞ − 1/ε₀, as a mean over directions, is 0.0609. The longitudinal polar modes that screen most lie between 37 and 75 meV.", "Electrons, at Γ: the conductivity mass is 0.39, and α uses ⟨√m⟩² = 0.45. Summed over the polar modes, α is 0.66, and with a mean phonon of 59 meV the length √(ħ/2mω) is 12.0 Å. The polaron is bound by 38.9 meV, and its mass is 0.44. With the band's anisotropy, the coupling is taken to add to the polaron's mass as α = 0.75 would in a round band. By direction and band, the masses run from about 0.19 to 0.90 or more, so one mass stands for them only roughly.", "Holes, at Γ: the conductivity mass is 0.47, and α uses ⟨√m⟩² = 0.53. Summed over the polar modes, α is 0.71, and with a mean phonon of 59 meV the length √(ħ/2mω) is 11.1 Å. The polaron is bound by 41.9 meV, and its mass is 0.54. By direction and band, the masses run from about 0.28 to 1.4 or more, so one mass stands for them only roughly.", "With so narrow a calculated gap, ε∞ and a light band's mass can be far off, and the polarons' values with them.", "The remaining notes are on the crystal's structure and ground state.", "Another structure of this formula, a measured one (COD 1100021) in space group P4/nmm, lies 71 meV per atom below the crystal.", "At its size, the gap in r²SCAN is typically 20 to 40% too narrow, by our tests, and can be under half the real one."]}, "run_times": {"this_property": ["r²SCAN DFPT Γ-point phonons, permittivity and Born charges with their ground state (16 atoms, 80 k-points, 288-point k-mesh for the density and further k-points of its own for the field's response): 4.7 min on 16 vCPUs (Intel Xeon).", "r²SCAN single point with band energies (16 atoms, 80 k-points, bands at 56 k-points): 28 s on 16 vCPUs (Intel Xeon).", "Together these used 83 vCPU-minutes."]}}